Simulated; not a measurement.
{"formula": "Y5IrGe2", "space_group": "Pnma", "property": "relaxed structure and formation energy", "method": {"name": "r²SCAN", "program": "dft", "known_error": "On alloys and other crystals with few anions or none in our tests, it missed measured formation enthalpies by 0.05 eV per atom and volumes by 1.5% on average. Its competing phases and elements may have used any of our builds. Put on one zero, their energies agreed within 0.13 meV per atom in nine of ten, but about one magnetic run in fifty ended in another state."}, "notes": ["A learned potential took the relaxation's first steps, and DFT finished it. No distortion of lower symmetry was looked for, except any that an order of spins or orbitals brings, so the crystal may be unstable against one.", "The values with spin–orbit coupling rest on a further run, with no atom moved. All the others leave it out.", "The hull is built from a list of measured and predicted phases of these elements, in the same method. Most of those were relaxed by a learned potential and then loosely by DFT, which in a few left the potential's cell as it was.", "In our tests the cohesive energies of 22 transition metals missed by 0.4 eV per atom on average, and a compound carries its elements' errors in proportion.", "The states at the Fermi level are averaged over about 0.1 eV.", "A label such as Y1 counts that element's sites, in the structure's order.", "The formation energy is relative to hcp Y (ferromagnetic in r²SCAN, unlike the real metal; the moments lower that metal by about 40 meV per Y atom), fcc Ir and diamond Ge.", "Our list of phases has no other structure of this formula, so none was compared."], "structure": {"cell": {"a": 12.051, "b": 8.683, "c": 7.641}, "sites": [["Y", "4c", -0.0006, 0.25, 0.0359], ["Y", "4c", 0.2176, 0.25, 0.3272], ["Y", "4c", 0.2975, 0.25, 0.8482], ["Y", "8d", 0.076, 0.0302, 0.6793], ["Ir", "4c", 0.4908, 0.25, 0.0611], ["Ge", "8d", 0.1702, 0.5046, 0.055]], "relaxed_in": "r²SCAN", "before_relaxation": {"source": "a guess, made by putting other elements into another crystal's structure, and relaxing or resizing it with learned potentials", "space_group": "Pnma", "cell": {"a": 11.971, "b": 8.747, "c": 7.658}, "sites": [["Y", "4c", 0.0001, 0.25, 0.0369], ["Y", "4c", 0.2161, 0.25, 0.3336], ["Y", "4c", 0.3016, 0.25, 0.8577], ["Y", "8d", 0.0789, 0.0316, 0.682], ["Ir", "4c", 0.4909, 0.25, 0.0647], ["Ge", "8d", 0.1688, 0.5065, 0.0629]]}}, "values": {"formation_energy_eV_per_atom": -0.885, "energy_above_hull_meV_per_atom": 10, "cohesive_energy_eV_per_atom": 5.32, "band_gap_eV": 0.0, "states_at_fermi_level_per_eV_per_atom": 0.73, "unenhanced_sommerfeld_coefficient_mJ_per_K2_per_mol_of_atoms": 1.73, "density_g_per_cm3": 6.5, "volume_Å3_per_atom": 24.98, "magnetic_order": "none", "formation_energy_with_spin_orbit_eV_per_atom": -0.885, "band_gap_with_spin_orbit_eV": 0.0, "states_at_fermi_level_with_spin_orbit_per_eV_per_atom": 0.63, "dimensions_of_bonding": 3, "is_polar": false, "nearest_neighbours_Å": {"Y–Ir": 2.72, "Y–Ge": 3.02}, "neighbours": {"Y1": "4 Ge (2 at 3.02 and 2 at 3.03 Å), 1 Ir at 3.08 Å and 6 Y (2 at 3.39, 3 at 3.45 and 1 at 3.55 Å)", "Y2": "1 Ir at 2.86 Å, 4 Ge (2 at 3.07 and 2 at 3.09 Å) and 7 Y at 3.45 to 3.78 Å", "Y3": "1 Ir at 2.84 Å, 4 Ge at 3.12 Å and 2 Y at 3.53 Å", "Y4": "2 Ir at 2.72 and 2.84 Å, 3 Ge (1 at 3.10, 1 at 3.21 and 1 at 3.60 Å) and 9 Y at 3.34 to 3.87 Å", "Ir": "7 Y at 2.72 to 3.08 Å", "Ge": "9 Y (8 at 3.02 to 3.21 and 1 at 3.60 Å)"}, "lowest_mixture_of_other_formulas": [{"formula": "Y5Ge3", "space_group": "P6_3/mcm", "share_of_atoms": 0.667, "formation_energy_eV_per_atom": -0.927, "structure_is_from": "the Materials Project"}, {"formula": "Y5Ir3", "space_group": "P4/ncc", "share_of_atoms": 0.333, "formation_energy_eV_per_atom": -0.832, "structure_is_from": "the Materials Project"}], "energy_above_that_mixture_meV_per_atom": 10}, "notes_on_the_results": {"notes": ["The relaxed crystal is itself among the listed phases, one built by analogy with a form of Ce₅IrGe₂.", "No lower state came from starting with parallel or opposed spins."]}, "run_times": {"relaxation_and_ground_state": ["The learned potential PET-MAD, first guess at the structure, which DFT may not use (32 atoms): 16 s on 4 vCPUs (AMD EPYC).", "r²SCAN single point, 16 runs: from 7 s (32 atoms, 48 k-points, light settings) to 2.5 min (64 atoms, 24 k-points, spin-polarised, light settings) on 16 vCPUs, summing to 11 min.", "r²SCAN relaxation (32 atoms, 72 k-points, 7 steps): 30 s on 16 vCPUs (AMD EPYC).", "r²SCAN single point with band energies (32 atoms, 72 k-points, bands at 87 k-points): 32 s on 16 vCPUs (AMD EPYC).", "r²SCAN single point with density of states (32 atoms, 24 k-points, 192-point k-mesh for the density of states): 24 s on 16 vCPUs (AMD EPYC).", "r²SCAN+SOC single point with density of states (32 atoms, 24 k-points, 192-point k-mesh for the density of states): 13 min on 16 vCPUs (AMD EPYC).", "Together these used 6.8 vCPU-hours."]}}